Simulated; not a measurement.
{"formula": "PaGeSe", "space_group": "I4/mmm", "property": "band gap", "method": {"name": "HSE06, without phonons or spin–orbit coupling", "program": "dft", "known_error": "In our tests HSE06 left no gap in two magnets that are measured to have one of about 1 eV or more."}, "notes": ["The calculation keeps the crystal's symmetry, so it could miss a gap that needs orbitals or charges to order, or atoms to pair.", "The remaining notes are on the crystal's structure and ground state.", "Few compounds of Pa have been made, so a missing competing phase is likelier than usual.", "A partly filled 5f shell has several states in r²SCAN, and a calculation can end in one that is up to 0.1 eV per atom above the lowest, with another gap and another ranking of the magnetic orders. In our tests, r²SCAN's volumes for metals with moments on uranium, plutonium or americium ran from 6% too small to 15% too large.", "The ground state's moments on protactinium are the spins alone, without the orbital moments that spin–orbit coupling brings. The real moments on protactinium, and their order, may be quite different, and in many such metals they vanish.", "DFT can miss strong correlation in the 5f bands of protactinium, so the real states at the Fermi level may be quite different."], "caution": "Some of these results are doubtful; see the notes after them.", "values": {"band_gap_eV": 0.0, "sizes_of_the_largest_moments_within_atomic_spheres_μB": {"Pa": 0.89}}, "structure": {"cell": {"a": 3.985, "c": 16.716}, "sites": [["Pa", "4e", 0, 0, 0.1313], ["Ge", "4c", 0, 0.5, 0], ["Se", "4e", 0, 0, 0.3145]], "relaxed_in": "r²SCAN", "starting_structure": "a calculated one from the Open Quantum Materials Database"}, "ground_state": {"method": "r²SCAN", "program": "dft", "energy_above_hull_meV_per_atom": 0, "band_gap_eV": 0.0, "band_gap_with_spin_orbit_eV": 0.0, "magnetic_order": "antiferromagnetic", "kind_of_order_is_decided_in_this_method": false}, "notes_on_the_results": {"notes": ["HSE06's state is the lower of two that were found with the d or f orbitals filled differently, by 6 meV per atom.", "The remaining notes are on the crystal's structure and ground state.", "The magnetic order is undecided, since the lowest states are too close to rank with confidence. DFT often gives a metal weak moments that the real one lacks, so this one's may not be real.", "Spin–orbit coupling takes the ground state's density of states at the Fermi level from 0.79 to 1.05 per eV per atom. So large a change may come from a sharp peak, and is then unreliable.", "Spin–orbit coupling takes the ground state's largest spin moment from 0.31 to 0.14 μB."]}, "run_times": {"this_property": ["HSE06 single point with band energies, 2 runs (24 atoms, 45 k-points, bands at 14 k-points, spin-polarised): 59 min to 2.3 h each on 32 vCPUs (Intel Xeon).", "PBEsol+U single point, 3 runs (24 atoms, 6 k-points, spin-polarised): 49 s to 5.9 min each on 4 vCPUs (Intel Xeon), summing to 7.5 min.", "PBEsol+U search for the lowest filling of the orbitals (24 atoms, 6 k-points, spin-polarised, light settings): 7.7 min on 16 vCPUs (Intel Xeon).", "Together these used 108 vCPU-hours."]}}